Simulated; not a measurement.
{"formula": "Ce4Si2O7Se3", "space_group": "I4_1/amd", "property": "a calculation that gave no result", "of": {"calculation": "small strains"}, "method": {"name": "small strains, for the crystal as relaxed in r²SCAN", "program": "The DFT code for the ground state"}, "notes": ["The remaining notes are on the crystal's structure and ground state.", "r²SCAN leaves the 4f electron of trivalent Ce at the Fermi level, which can make an insulator a metal. A partly filled 4f shell has several states in r²SCAN, and a calculation can end in one that is up to 0.1 eV per atom above the lowest.", "Beside the open 4f shell of trivalent Ce, Eu or Yb, the gap in r²SCAN usually opens at the 4f levels, and was 4 to 8 times too narrow in our tests on five oxides.", "r²SCAN can choose the wrong magnetic order, or give one to a crystal that really has none."], "caution": "The crystal's structure or ground state is in some doubt; see the notes after the results.", "structure": {"origin_choice": 2, "cell": {"a": 12.219, "c": 14.593}, "sites": [["Ce", "16g", 0.172, 0.422, 0.875], ["Ce", "16h", 0, 0.0105, 0.333], ["Si", "16h", 0, 0.1267, 0.0935], ["O", "8e", 0, 0.25, 0.1385], ["O", "16h", 0, 0.0264, 0.1694], ["O", "32i", 0.1163, 0.1101, 0.0408], ["Se", "4a", 0, 0.75, 0.125], ["Se", "4b", 0, 0.25, 0.375], ["Se", "16f", 0.3531, 0, 0]], "relaxed_in": "r²SCAN", "starting_structure": "a calculated one from the Materials Project"}, "ground_state": {"method": "r²SCAN", "program": "dft", "energy_above_hull_meV_per_atom": 0, "magnetic_order": "antiferromagnetic", "kind_of_order_is_decided_in_this_method": false}, "notes_on_the_results": {"notes": ["A strained cell's calculation didn't finish.", "The remaining notes are on the crystal's structure and ground state.", "The magnetic order is undecided, since the lowest states are too close to rank with confidence."]}, "run_times": {"this_calculation": ["r²SCAN relaxation in a fixed cell for the elastic constants, with its SCF unconverged, 5 runs (64 atoms, 75 k-points, spin-polarised): 51 to 95 min each on 16 vCPUs, summing to 5.2 h.", "r²SCAN relaxation in a fixed cell for the elastic constants, out of memory, 4 runs (64 atoms, 75 k-points, spin-polarised): 2 to 3 s each on 32 vCPUs (Intel Xeon), summing to 11 s.", "Together these used 83 vCPU-hours."]}}